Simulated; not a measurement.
{"formula": "YbF3", "space_group": "Pnma", "property": "a calculation that gave no result", "of": {"calculation": "harmonic phonons", "settings": {"functional": "r2SCAN", "listed": true, "wide": true}}, "method": {"name": "harmonic phonons, for the crystal as relaxed in r²SCAN", "program": "dft"}, "notes": ["The remaining notes are on the crystal's structure and ground state.", "r²SCAN binds trivalent Yb too weakly, by about 0.6 eV for each Yb atom beyond its usual error, and divalent YbCl₂ by 0.4, in our tests against measurement. It also puts Yb's filled 4f levels too high, which narrows the gap of a compound of divalent Yb or closes it.", "Beside the open 4f shell of trivalent Ce, Eu or Yb, the gap in r²SCAN usually opens at the 4f levels, and was 4 to 8 times too narrow in our tests on five oxides.", "With spin–orbit coupling a gap in r²SCAN is usually too narrow, so it needn't be nearer the real one than the gap without.", "r²SCAN can choose the wrong magnetic order, or give one to a crystal that really has none."], "caution": "Some of these results are doubtful; see the notes after them.", "structure": {"cell": {"a": 6.062, "b": 6.785, "c": 4.598}, "sites": [["Yb", "4c", 0.1337, 0.25, 0.0445], ["F", "4c", 0.4697, 0.25, 0.8806], ["F", "8d", 0.1639, 0.5632, 0.8544]], "relaxed_in": "r²SCAN", "starting_structure": "a measured one from the Crystallography Open Database"}, "ground_state": {"method": "r²SCAN", "program": "dft", "energy_above_hull_meV_per_atom": 0, "magnetic_order": "ferromagnetic"}, "notes_on_the_results": {"notes": ["The spectrum isn't settled, since shifts of the atoms by about 0.003 Å changed the energy or the moments by more than harmonic forces allow."]}, "run_times": {"this_calculation": ["r²SCAN single point, 15 runs (16 atoms, 128 k-points, spin-polarised): 2.1 to 35 min each on 16 vCPUs (AMD EPYC), summing to 4.9 h.", "r²SCAN single point, with its SCF unconverged, 5 runs (16 atoms, 128 k-points, spin-polarised): 2.7 to 4.9 min each on 16 vCPUs (AMD EPYC), summing to 21 min.", "Together these used 83 vCPU-hours."]}}